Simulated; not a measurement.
{"material": "HfNi₂Si₂ on AlN(10-10)", "family": "contacts to nitride semiconductors", "design": {"semiconductor": "AlN", "face": "(10-10)", "contact": "HfNi2Si2"}, "name": "HfNi₂Si₂ on AlN(10-10)", "semiconductor": "AlN", "semiconductor_face": "(10-10)", "contact": "HfNi2Si2", "contact_structure": "relaxed from COD 1539240", "contact_space_group": "I4/mmm", "spin": "none, so any magnetic order is left out", "terminating_element": null, "segregated_element": null, "method": "Periodic cells of alternating semiconductor and contact, each with two interfaces and its own orientation of the contact, which takes the strain. The learned potential PET-MAD chose each cell's endings and arrangement. Our DFT code then relaxed all but the semiconductor's middle in r²SCAN (PAW, 480 eV). A barrier joins r²SCAN's Fermi level to the bulk's HSE06 band edges through the electrostatic potential in that middle, with spin–orbit coupling in the valence edge. It and the interface energy are means of the cell's two interfaces. The interface energy is against the bulk semiconductor and the strained contact, whose strain energy is the learned potential's, at the chemical potentials given, which are in the middle of any range that is left free, and against the pure element for any added atoms. That with no reservoir has each cell at the potentials that favour it least, of those that the two crystals allow. A relaxation has settled once its forces are under 0.12 eV/Å and the next step promises under 0.03 eV, or once they are under 0.35 eV/Å and two steps have gained under 0.03 eV.", "check_against_measurements": {"summary": "This method failed its comparison with measurements on such contacts. Against published electron barriers of 13 contacts on GaN and AlN, it was 1.16 eV off (root mean square), though studies of n-type and p-type layers differ by more than that among themselves. Within one study, the difference between two contacts was 1.00 eV off, which is worse than the 0.42 eV of predicting none. AlGaN₂, BN, most compounds and interface energies are unchecked. That comparison came before the search was made to favour stoichiometric faces, and a rerun of most of its cases was still worse than predicting none. The calculated gaps of GaN and AlN are 3.15 and 5.61 eV, against a measured 3.43 (Liu et al., MRS Proceedings) and 6.02 (Physical Review B 82, 075208, 2010). So these values are this method's, and aren't known to be a real contact's.", "properties": {}}, "notes": ["with one cell, the barrier is that of the arrangement found, and another search could give a different one", "every interface is clean and at 0 K; the search lets the outer 3 to 4 Å of each crystal mix, which for a reactive metal can take up most or all of the contact, as that may be only 11 Å thick", "the search is short and can miss the lowest arrangement, and the barriers have no image lowering or band bending", "the k-mesh is shifted to leave out the zone's centre, so states at a band's very edge aren't sampled; a negative barrier means that the Fermi level lies in the band, and its size is rough", "VASP supplied the band edges' small steps from the k-mesh to the true extrema, and the spin–orbit shift", "in choosing the cells, any more or less N than a stoichiometric face has was priced at whichever end of the semiconductor's range of chemical potentials favours it least"], "electron_barrier_eV": 2.11, "hole_barrier_eV": 3.5, "hse06_band_gap_eV": 5.61, "interface_energy_J_per_m2": 2.14, "interface_energy_with_no_reservoir_J_per_m2": 2.25, "values_are": "means over the cells", "cells_without_a_result": 0, "barrier_standard_error_eV": 0.27, "barrier_standard_error_is": "from the 0.27 eV by which such a contact's cells usually scatter", "chemical_potentials_against_the_elements_eV": {"Al": -1.63, "N": -1.63, "Hf": -1.29, "Ni": -0.65, "Si": -0.65}, "cells": [{"contact_face": "(110)", "contact_strains_percent": [-3.2, -5.5], "area_angstrom2": 46.3, "formula": "Al54Hf9N54Ni17Si18", "electron_barrier_eV": 2.11, "hole_barrier_eV": 3.5, "interface_energy_J_per_m2": 2.14, "rough_electron_barriers_at_the_semiconductors_upper_and_lower_faces_from_the_field_in_its_middle_eV": [2.17, 2.05], "k_mesh": [6, 4, 1], "largest_force_eV_per_angstrom": 0.117, "relaxation_settled": true, "thickest_mixed_layer_angstrom": 0.0, "contact_atoms": 44, "contact_atoms_over_3.6_angstrom_from_the_semiconductors": 28, "structure_from_the_learned_potential": {"lattice_angstrom": [[0.0, 4.974, 0.0], [-9.318, 0.0, 0.0], [-0.025, -0.165, 37.487]], "species": ["Hf", "Hf", "Si", "Si", "Si", "Si", "Ni", "Ni", "Ni", "Ni", "Hf", "Si", "Hf", "Si", "Si", "Al", "Al", "N", "Al", "N", "N", "N", "N", "N", "Al", "Al", "Al", "N", "N", "Al", "Al", "Al", "N", "N", "N", "N", "Al", "Al", "Al", "Al", "N", "Al", "N", "Al", "N", "Al", "N", "Al", "N", "Al", "N", "Al", "N", "Al", "N", "Al", "N", "Al", "N", "Al", "N", "Al", "N", "Al", "N", "Al", "N", "Al", "N", "Al", "N", "Al", "N", "Al", "N", "Al", "N", "Al", "N", "Al", "N", "Al", "N", "Al", "N", "Al", "N", "Al", "N", "Al", "N", "Al", "N", "Al", "N", "Al", "N", "Al", "N", "Al", "Al", "Al", "N", "N", "N", "N", "Al", "N", "N", "Al", "Al", "Al", "Al", "Al", "N", "N", "N", "Al", "N", "N", "N", "Al", "Al", "Si", "Si", "Hf", "Si", "Ni", "Ni", "Ni", "Ni", "Ni", "Si", "Si", "Si", "Hf", "Si", "Hf", "Ni", "Ni", "Ni", "Ni", "Si", "Si", "Hf", "Hf", "Si", "Si", "Ni", "Ni", "Ni", "Ni"], "cartesian_positions_angstrom": [[-3.099, 0.558, -16.321], [-7.756, 3.003, -16.251], [-1.913, 3.053, -16.015], [-4.282, 3.048, -16.016], [-9.007, 0.505, -15.98], [-6.522, 0.508, -15.987], [-0.948, 1.76, -14.398], [-5.264, 1.757, -14.403], [-5.248, 4.281, -14.335], [-0.977, 4.293, -14.316], [-7.763, 0.535, -13.704], [-3.136, 0.466, -13.697], [-3.1, 2.947, -13.309], [-9.012, 2.976, -12.932], [-6.516, 2.974, -12.932], [-0.015, 4.972, -11.208], [-6.202, 4.972, -11.204], [-3.105, 3.1, -11.215], [-3.108, 5.015, -11.213], [-6.216, 3.089, -11.135], [-9.313, 3.088, -11.134], [-7.768, 0.604, -10.34], [-1.553, 0.602, -10.342], [-4.663, 0.602, -10.341], [-4.645, 2.489, -10.309], [-1.566, 2.488, -10.308], [-7.765, 2.482, -10.256], [-4.658, 3.078, -8.536], [-1.555, 3.078, -8.536], [-4.66, 4.975, -8.507], [-1.554, 4.975, -8.507], [-7.766, 4.968, -8.49], [-7.765, 3.078, -8.502], [-9.32, 0.596, -7.635], [-6.212, 0.596, -7.635], [-3.107, 0.597, -7.638], [-3.106, 2.496, -7.615], [-6.205, 2.493, -7.607], [-0.007, 2.493, -7.606], [-6.211, 0.013, -5.815], [-6.21, 3.089, -5.835], [-3.106, 0.014, -5.818], [-3.106, 3.089, -5.84], [-0.0, 0.013, -5.815], [-0.002, 3.089, -5.835], [-7.765, 2.501, -4.931], [-7.765, 0.602, -4.931], [-4.659, 2.501, -4.931], [-4.659, 0.602, -4.931], [-1.553, 2.501, -4.931], [-1.553, 0.602, -4.931], [-4.659, 0.014, -3.138], [-4.659, 3.089, -3.138], [-1.553, 0.014, -3.138], [-1.553, 3.089, -3.138], [-7.765, 0.014, -3.138], [-7.765, 3.089, -3.138], [-6.212, 2.501, -2.242], [-6.212, 0.602, -2.242], [-3.106, 2.501, -2.242], [-3.106, 0.602, -2.242], [0.0, 2.501, -2.242], [0.0, 0.602, -2.242], [-3.106, 0.014, -0.448], [-3.106, 3.089, -0.448], [0.0, 0.014, -0.448], [0.0, 3.089, -0.448], [-6.212, 0.014, -0.448], [-6.212, 3.089, -0.448], [-4.659, 2.501, 0.448], [-4.659, 0.602, 0.448], [-1.553, 2.501, 0.448], [-1.553, 0.602, 0.448], [-7.765, 2.501, 0.448], [-7.765, 0.602, 0.448], [-1.553, 0.014, 2.242], [-1.553, 3.089, 2.242], [-7.765, 0.014, 2.242], [-7.765, 3.089, 2.242], [-4.659, 0.014, 2.242], [-4.659, 3.089, 2.242], [-3.106, 2.501, 3.138], [-3.106, 0.602, 3.138], [0.0, 2.501, 3.138], [0.0, 0.602, 3.138], [-6.212, 2.501, 3.138], [-6.212, 0.602, 3.138], [0.0, 0.014, 4.931], [0.0, 3.089, 4.931], [-6.212, 0.014, 4.931], [-6.212, 3.089, 4.931], [-3.106, 0.014, 4.931], [-3.106, 3.089, 4.931], [-1.552, 2.5, 5.814], [-1.552, 0.604, 5.828], [-7.764, 2.503, 5.832], [-7.765, 0.6, 5.849], [-4.659, 2.5, 5.814], [-4.661, 0.604, 5.828], [-1.548, 4.981, 7.596], [-4.663, 4.981, 7.597], [-7.764, 4.985, 7.63], [-4.656, 3.088, 7.623], [-1.552, 3.088, 7.624], [-7.764, 3.083, 7.664], [-3.106, 0.601, 8.487], [-3.104, 2.493, 8.493], [-0.012, 0.594, 8.536], [-6.199, 0.595, 8.54], [-6.188, 2.495, 8.522], [-0.02, 2.494, 8.524], [-3.107, 4.971, 10.227], [-0.017, 4.975, 10.303], [-6.197, 4.976, 10.307], [-3.103, 3.089, 10.304], [-6.159, 3.084, 10.364], [-0.046, 3.083, 10.367], [-7.762, 2.512, 11.15], [-7.769, 0.597, 11.155], [-1.593, 0.616, 11.18], [-4.621, 0.616, 11.188], [-4.601, 2.542, 11.333], [-1.603, 2.541, 11.343], [-1.866, 0.184, 12.892], [-4.334, 0.212, 12.906], [-7.778, 0.403, 13.225], [-7.613, 2.884, 13.567], [-3.112, 3.222, 13.544], [-0.722, 1.584, 14.241], [-0.548, 3.999, 14.209], [-5.503, 1.61, 14.257], [-5.621, 4.053, 14.275], [-1.938, 2.878, 15.699], [-4.261, 2.873, 15.718], [-8.958, 0.353, 15.825], [-3.119, 0.398, 15.869], [-6.629, 0.374, 15.838], [-7.792, 2.846, 16.142], [-0.826, 4.087, 17.217], [-5.422, 1.629, 17.176], [-0.822, 1.622, 17.181], [-5.421, 4.09, 17.193], [-1.996, 0.388, 18.589], [-6.635, 2.843, 18.63], [-7.783, 0.355, 18.643], [-3.124, 2.869, 18.607], [-4.262, 0.385, 18.584], [-8.923, 2.837, 18.636], [-0.798, 1.612, 20.044], [-5.451, 4.104, 20.003], [-0.794, 4.104, 19.997], [-5.45, 1.611, 20.043]]}, "structure_relaxed_in_r2scan": {"lattice_angstrom": [[0.0, 4.974, 0.0], [-9.318, 0.0, 0.0], [-0.013, -0.134, 37.503]], "species": ["Hf", "Hf", "Si", "Si", "Si", "Si", "Ni", "Ni", "Ni", "Ni", "Hf", "Si", "Hf", "Si", "Si", "Al", "Al", "N", "Al", "N", "N", "N", "N", "N", "Al", "Al", "Al", "N", "N", "Al", "Al", "Al", "N", "N", "N", "N", "Al", "Al", "Al", "Al", "N", "Al", "N", "Al", "N", "Al", "N", "Al", "N", "Al", "N", "Al", "N", "Al", "N", "Al", "N", "Al", "N", "Al", "N", "Al", "N", "Al", "N", "Al", "N", "Al", "N", "Al", "N", "Al", "N", "Al", "N", "Al", "N", "Al", "N", "Al", "N", "Al", "N", "Al", "N", "Al", "N", "Al", "N", "Al", "N", "Al", "N", "Al", "N", "Al", "N", "Al", "N", "Al", "Al", "Al", "N", "N", "N", "N", "Al", "N", "N", "Al", "Al", "Al", "Al", "Al", "N", "N", "N", "Al", "N", "N", "N", "Al", "Al", "Si", "Si", "Hf", "Si", "Ni", "Ni", "Ni", "Ni", "Ni", "Si", "Si", "Si", "Hf", "Si", "Hf", "Ni", "Ni", "Ni", "Ni", "Si", "Si", "Hf", "Hf", "Si", "Si", "Ni", "Ni", "Ni", "Ni"], "cartesian_positions_angstrom": [[-3.11, 0.514, -16.309], [-7.765, 2.992, -16.26], [-1.906, 3.002, -15.996], [-4.307, 3.0, -15.992], [-9.037, 0.491, -15.955], [-6.498, 0.495, -15.95], [-0.972, 1.722, -14.314], [-5.241, 1.721, -14.308], [-5.241, 4.255, -14.282], [-0.974, 4.256, -14.282], [-7.768, 0.514, -13.693], [-3.113, 0.473, -13.683], [-3.104, 2.956, -13.318], [-8.983, 2.956, -12.909], [-6.55, 2.957, -12.909], [-0.009, 5.005, -11.245], [-6.202, 5.005, -11.245], [-3.105, 3.114, -11.2], [-3.106, 5.018, -11.214], [-6.218, 3.116, -11.112], [-9.312, 3.116, -11.112], [-7.764, 0.622, -10.324], [-1.552, 0.617, -10.336], [-4.66, 0.617, -10.336], [-4.648, 2.502, -10.321], [-1.564, 2.502, -10.32], [-7.765, 2.499, -10.257], [-4.657, 3.089, -8.524], [-1.555, 3.089, -8.524], [-4.66, 4.985, -8.53], [-1.551, 4.985, -8.53], [-7.765, 4.982, -8.515], [-7.765, 3.092, -8.485], [-9.321, 0.602, -7.63], [-6.209, 0.602, -7.629], [-3.106, 0.603, -7.636], [-3.106, 2.503, -7.624], [-6.204, 2.501, -7.614], [-0.007, 2.501, -7.614], [-6.211, 0.014, -5.828], [-6.21, 3.09, -5.826], [-3.106, 0.015, -5.832], [-3.106, 3.089, -5.832], [-0.001, 0.014, -5.828], [-0.002, 3.09, -5.826], [-7.765, 2.501, -4.931], [-7.765, 0.602, -4.931], [-4.659, 2.501, -4.931], [-4.659, 0.602, -4.931], [-1.553, 2.501, -4.931], [-1.553, 0.602, -4.931], [-4.659, 0.014, -3.138], [-4.659, 3.089, -3.138], [-1.553, 0.014, -3.138], [-1.553, 3.089, -3.138], [-7.765, 0.014, -3.138], [-7.765, 3.089, -3.138], [-6.212, 2.501, -2.242], [-6.212, 0.602, -2.242], [-3.106, 2.501, -2.242], [-3.106, 0.602, -2.242], [0.0, 2.501, -2.242], [0.0, 0.602, -2.242], [-3.106, 0.014, -0.448], [-3.106, 3.089, -0.448], [0.0, 0.014, -0.448], [0.0, 3.089, -0.448], [-6.212, 0.014, -0.448], [-6.212, 3.089, -0.448], [-4.659, 2.501, 0.448], [-4.659, 0.602, 0.448], [-1.553, 2.501, 0.448], [-1.553, 0.602, 0.448], [-7.765, 2.501, 0.448], [-7.765, 0.602, 0.448], [-1.553, 0.014, 2.242], [-1.553, 3.089, 2.242], [-7.765, 0.014, 2.242], [-7.765, 3.089, 2.242], [-4.659, 0.014, 2.242], [-4.659, 3.089, 2.242], [-3.106, 2.501, 3.138], [-3.106, 0.602, 3.138], [0.0, 2.501, 3.138], [0.0, 0.602, 3.138], [-6.212, 2.501, 3.138], [-6.212, 0.602, 3.138], [0.0, 0.014, 4.931], [0.0, 3.089, 4.931], [-6.212, 0.014, 4.931], [-6.212, 3.089, 4.931], [-3.106, 0.014, 4.931], [-3.106, 3.089, 4.931], [-1.552, 2.501, 5.824], [-1.551, 0.604, 5.819], [-7.765, 2.504, 5.846], [-7.765, 0.601, 5.842], [-4.66, 2.501, 5.823], [-4.662, 0.604, 5.819], [-1.549, 4.988, 7.603], [-4.667, 4.988, 7.604], [-7.765, 4.992, 7.641], [-4.662, 3.092, 7.614], [-1.55, 3.092, 7.616], [-7.765, 3.087, 7.662], [-3.109, 0.611, 8.469], [-3.106, 2.503, 8.503], [-0.014, 0.602, 8.527], [-6.2, 0.602, 8.533], [-6.188, 2.502, 8.544], [-0.022, 2.501, 8.546], [-3.112, 4.985, 10.225], [-0.023, 4.985, 10.319], [-6.201, 4.987, 10.329], [-3.105, 3.11, 10.279], [-6.157, 3.098, 10.356], [-0.048, 3.096, 10.361], [-7.761, 2.516, 11.155], [-7.778, 0.616, 11.143], [-1.603, 0.635, 11.15], [-4.619, 0.633, 11.167], [-4.589, 2.558, 11.343], [-1.617, 2.558, 11.35], [-1.893, 0.21, 12.879], [-4.303, 0.252, 12.904], [-7.799, 0.418, 13.244], [-7.507, 2.905, 13.534], [-3.097, 3.168, 13.525], [-0.723, 1.579, 14.206], [-0.538, 3.988, 14.131], [-5.509, 1.62, 14.24], [-5.593, 4.072, 14.252], [-1.914, 2.883, 15.679], [-4.249, 2.873, 15.697], [-8.984, 0.335, 15.806], [-3.112, 0.391, 15.9], [-6.628, 0.367, 15.832], [-7.793, 2.84, 16.109], [-0.831, 4.085, 17.224], [-5.411, 1.63, 17.15], [-0.823, 1.618, 17.172], [-5.409, 4.089, 17.171], [-1.99, 0.388, 18.608], [-6.618, 2.849, 18.616], [-7.776, 0.356, 18.696], [-3.124, 2.869, 18.575], [-4.274, 0.382, 18.596], [-8.921, 2.84, 18.629], [-0.787, 1.61, 20.055], [-5.45, 4.103, 20.039], [-0.791, 4.103, 20.027], [-5.456, 1.612, 20.056]]}}], "notes_on_the_results": {"notes": ["the search could add or remove atoms at the chemical potentials given, as if from a reservoir, and the interface energy includes what that gained; had the two crystals been their only source, with pure elements left over, the same cells would give 2.25 J/m², or less if those elements reacted in turn"]}, "run_times": ["structure search with the learned potential PET-MAD (152 atoms): 705 s on 16 vCPUs (AMD EPYC).", "r²SCAN relaxation in our DFT code (152 atoms): 277 s on 16 vCPUs (AMD EPYC).", "r²SCAN single point in our DFT code (152 atoms): 650 s on 16 vCPUs (AMD EPYC)."]}